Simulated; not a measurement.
{"formula": "NiV2O6", "space_group": "P-1", "property": "relaxed structure and formation energy", "method": {"name": "r²SCAN+U (U = 2.4 eV on Ni and 1 eV on V)", "program": "dft", "known_error": "On oxides and halides with a U in our tests, it missed measured formation enthalpies by 0.03 eV per atom and volumes by 1% on average. Its competing phases and elements may have used one too. Put on one zero, their energies agreed within 0.13 meV per atom in nine of ten, but about one magnetic run in fifty ended in another state."}, "notes": ["A learned potential took the relaxation's first steps, and DFT finished it. No distortion of lower symmetry was looked for, except any that an order of spins or orbitals brings, so the crystal may be unstable against one.", "The hull is built from a list of measured and predicted phases of these elements, in the same method. Most of those were relaxed by a learned potential and then loosely by DFT, which in a few left the potential's cell as it was.", "The energies of the metals with a U, and of O₂, F₂ and Cl₂, each have a shift that is fitted to measured formation enthalpies.", "A label such as Ni1 counts that element's sites, in the structure's order.", "The formation energy is relative to Ni's fitted energy, V's fitted energy and O₂'s fitted energy.", "In our tests on oxides of divalent Mn or Ni, the gap in r²SCAN with a U was mostly too narrow, by up to 1.8 eV.", "r²SCAN+U can choose the wrong magnetic order, or give one to a crystal that really has none."], "caution": "Some of these results are doubtful; see the notes after them.", "structure": {"cell": {"a": 4.793, "b": 7.143, "c": 8.793, "alpha": 102.14, "beta": 90.19, "gamma": 94.39}, "sites": [["Ni", "1a", 0, 0, 0], ["Ni", "2i", 0.0081, 0.0132, 0.6671], ["V", "2i", 0.1176, 0.5829, 0.7632], ["V", "2i", 0.4529, 0.7152, 0.107], ["V", "2i", 0.4546, 0.7146, 0.4688], ["O", "2i", 0.111, 0.8236, 0.8013], ["O", "2i", 0.1701, 0.8476, 0.1402], ["O", "2i", 0.1692, 0.8458, 0.4807], ["O", "2i", 0.2077, 0.5251, 0.2541], ["O", "2i", 0.2949, 0.5238, 0.5852], ["O", "2i", 0.2948, 0.526, 0.9225], ["O", "2i", 0.3442, 0.1662, 0.3913], ["O", "2i", 0.3457, 0.1649, 0.9913], ["O", "2i", 0.3654, 0.2114, 0.7001]], "relaxed_in": "r²SCAN+U (U = 2.4 eV on Ni and 1 eV on V)", "before_relaxation": {"source": "a measured one from the Crystallography Open Database", "space_group": "P-1", "cell": {"a": 4.793, "b": 7.128, "c": 8.82, "alpha": 102.15, "beta": 90.24, "gamma": 94.1}, "sites": [["Ni", "1a", 0, 0, 0], ["Ni", "2i", 0.0138, 0.0163, 0.6678], ["V", "2i", 0.1177, 0.5817, 0.7631], ["V", "2i", 0.4534, 0.7141, 0.1072], ["V", "2i", 0.4562, 0.7138, 0.4689], ["O", "2i", 0.111, 0.8239, 0.8023], ["O", "2i", 0.1676, 0.8477, 0.1395], ["O", "2i", 0.1687, 0.8463, 0.4813], ["O", "2i", 0.2078, 0.5255, 0.2541], ["O", "2i", 0.2952, 0.522, 0.5854], ["O", "2i", 0.2949, 0.5239, 0.9216], ["O", "2i", 0.3439, 0.1665, 0.3923], ["O", "2i", 0.3481, 0.165, 0.9904], ["O", "2i", 0.3638, 0.21, 0.7003]]}}, "values": {"formation_energy_eV_per_atom": -2.107, "energy_above_hull_meV_per_atom": 0, "band_gap_eV": 2.22, "gap_is_direct": false, "least_direct_gap_eV": 2.25, "density_g_per_cm3": 4.36, "volume_Å3_per_atom": 10.87, "magnetic_order": "ferromagnetic", "kind_of_order_is_decided_in_this_method": false, "net_moment_μB_per_formula_unit": 2.0, "dimensions_of_bonding": 3, "is_polar": false, "nearest_neighbours_Å": {"V–O": 1.61, "Ni–O": 1.97}, "neighbours": {"Ni1": "6 O (2 at 1.97, 2 at 2.02 and 2 at 2.03 Å) [NiO₆ octahedron, angles 86 to 94°]", "Ni2": "6 O at 2.01 to 2.12 Å [NiO₆ octahedron, angles 82 to 102°]", "V1": "4 O (2 at 1.68 and 2 at 1.77 Å) [VO₄ tetrahedron, angles 105 to 114°]", "V2 and V3": "6 O at 1.61 to 2.34 Å [VO₆ octahedron, uneven bonds, angles 74 to 103°]", "O1, O2 and O3": "1 V at 1.68 to 1.71 Å and 2 Ni at 2.01 to 2.06 Å", "O4": "3 V (1 at 1.68, 1 at 2.32 and 1 at 2.34 Å)", "O5": "3 V (1 at 1.77, 1 at 1.98 and 1 at 2.13 Å)", "O6": "3 V (1 at 1.77, 1 at 1.99 and 1 at 2.15 Å)", "O7 and O8": "1 V at 1.61 Å and 1 Ni at 1.97 to 2.04 Å (V–O–Ni 146 to 149°)", "O9": "2 V at 1.86 and 1.87 Å (117° apart) and 1 Ni at 2.12 Å"}, "shortest_distances_of_other_pairs_Å": {"Ni–Ni": 2.9, "V–V": 3.18, "Ni–V": 3.34}, "lowest_mixture_of_other_formulas": [{"formula": "Ni2V2O7", "space_group": "P2_1/c", "share_of_atoms": 0.611, "formation_energy_eV_per_atom": -1.987, "structure_is_from": "the Materials Project"}, {"formula": "V2O5", "space_group": "P4/n", "share_of_atoms": 0.389, "formation_energy_eV_per_atom": -2.296, "structure_is_from": "our own calculations"}], "energy_above_that_mixture_meV_per_atom": 0}, "measured": ["Measured at an unlisted temperature: a = 4.793 Å, b = 7.128 Å, c = 8.820 Å, α = 102.15°, β = 90.24° and γ = 94.10° (Müller-Buschbaum and Kobel, Zeitschrift für anorganische und allgemeine Chemie, 1991; COD 2002496). The relaxed volume is 0.1% smaller. In the measured cell, the relaxed fractional coordinates put every atom within 0.04 Å of its measured place.", "The measured magnetic order is antiferromagnetic, at low temperature (quoted by Peña et al., arXiv:2008.10629, 2020).", "The measured Néel temperature is 16.4 K (quoted by Peña et al., arXiv:2008.10629, 2020).", "The measured Weiss temperature is 6.8 K, from a Curie–Weiss fit, on a polycrystal (Hsu et al., Crystals, 2025).", "A real order can be non-collinear, or repeat over a longer distance than any of the few arrangements that are calculated.", "Measured: volume 10.88 Å³/atom (diffraction)."], "notes_on_the_results": {"notes": ["Another state ties with parallel spins, which are shown by convention.", "Through its 6 O, Ni1 shares edges with 2 Ni, and corners with 6 V. Through its 6 O, Ni2 shares edges with 2 Ni, and corners with 7 V. Through its 4 O, V1 shares corners with 2 Ni and 6 V (V–O–V 122 to 132°). Through their 6 O, V2 and V3 each share edges with 2 V, and corners with 4 Ni and 3 V (V–O–V 122 to 132°).", "The V₂O₅ in the mixture lies 11 meV per atom below a measured form, which is in space group Pmmn (COD 2020756).", "Another structure of this formula, one from the Materials Project in space group C2/c, is level with the crystal, and its volume is about 21% larger.", "The relaxed crystal is itself among the listed phases, one from the Materials Project, and the Materials Project or the COD lists a sample in its space group.", "The magnetic order is undecided, since the lowest states are too close to rank with confidence.", "The gap depends on the order: in r²SCAN+U and on the same k-points, another state, with opposed spins and no net moment, has a gap that is 0.09 eV wider.", "Occupations of the d shells' natural orbitals, out of 1 for each spin, with U = 2.4 eV on Ni and 1 eV on V: Ni1, majority 0.99 × 3, 0.98, 0.97 and minority 0.99 × 3, 0.16, 0.14; Ni2, majority 1.00, 0.99 × 2, 0.98 × 2 and minority 0.99 × 3, 0.15, 0.13; V1, majority 0.36 × 2, 0.33, 0.29 × 2 and minority 0.36, 0.34, 0.32, 0.29, 0.25; V2, majority 0.38, 0.36, 0.31, 0.30, 0.28 and minority 0.37, 0.34, 0.31, 0.27, 0.24. Other sites are left out.", "The band gap is indirect, from the zone-boundary point k = (0, 0.5, 0) to the zone-boundary point k = (0.5, 0, 0). Both edges of the gap belong to the majority spin. The least direct gap within one spin lies at the zone-boundary point k = (0.5, −0.5, 0). Here k is in the reciprocal axes of the conventional cell."]}, "run_times": {"relaxation_and_ground_state": ["The learned potential PET-OMat, first guess at the structure, which DFT may not use (27 atoms): 11 s on 4 vCPUs (Intel Xeon).", "r²SCAN+U single point, 4 runs (27 atoms): from 17 s (36 k-points, spin-polarised) to 1.7 min (168 k-points, spin-polarised) on 4 vCPUs, summing to 3.7 min.", "r²SCAN+U single point, 27 runs (spin-polarised): from 10 s (27 atoms, 36 k-points, light settings) to 94 s (54 atoms, 84 k-points) on 16 vCPUs (AMD EPYC), summing to 12 min.", "r²SCAN+U single point, 2 runs (spin-polarised): 4 s (27 atoms, 160 k-points) and 5 s (54 atoms, 84 k-points) on one H100 GPU.", "r²SCAN+U relaxation, 2 runs (27 atoms, 36 k-points): 19 s (spin-polarised, 6 steps) and 31 s (11 steps) on 16 vCPUs.", "r²SCAN+U relaxation (27 atoms, 60 k-points, 2 steps): 59 s on 4 vCPUs (Intel Xeon Platinum 8488C).", "r²SCAN+U single point with band energies (27 atoms, 168 k-points, bands at 131 k-points, spin-polarised): 5 s on one H100 GPU.", "r²SCAN+U single point with band energies, 2 runs (27 atoms, 168 k-points, spin-polarised): 1.8 min (bands at 67 k-points) and 2.7 min (bands at 15 k-points) on 16 vCPUs.", "Together these used 5.0 vCPU-hours and 14 s of an H100."]}}